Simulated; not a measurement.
{"formula": "NaSr2TeO6", "space_group": "P2_1/c", "property": "magnetic ground state among collinear orders", "method": {"name": "r²SCAN", "program": "dft", "known_error": "On oxides and halides that come out as metals without a U in our tests, it told rightly whether a magnet has a net moment or is an antiferromagnet in 25 of 44, and gave moments to 32 of 38 that have no magnetic order. Its competing phases and elements may have used any of our builds. Put on one zero, their energies agreed within 0.13 meV per atom in nine of ten, but about one magnetic run in fifty ended in another state."}, "notes": ["The moments are spins alone, and a site's is that within a sphere whose radius is about 0.4 of its atom's shortest bond.", "A label such as O1 counts that element's sites, in the structure's order.", "The values with spin–orbit coupling rest on a further run, with no atom moved and the spins started along c. All the others leave it out.", "Without a U, r²SCAN can turn an insulating oxide or halide with moments into a metal.", "r²SCAN can give a metal moments that are too large, or that the real one lacks, and can choose the wrong order."], "caution": "Some of these results are doubtful; see the notes after them.", "values": {"magnetic_order": "ferromagnetic", "kind_of_order_is_decided_in_this_method": false, "net_moment_μB_per_formula_unit": 1.0, "magnetisation_T": 0.083, "site_moments_μB": {"O1": 0.07, "O2": 0.22, "O3": 0.18}, "spin_polarisation_at_fermi_level_percent": -100, "whole_band_gap_of_the_insulating_spin_eV": 4.39, "with_spin_orbit": {"sizes_of_spin_moments_μB": {"O": {"from": 0.07, "to": 0.22}}, "net_spin_moment_μB_per_formula_unit": 1.0}, "without_it_on_the_same_k_points": {"sizes_of_spin_moments_μB": {"O": {"from": 0.07, "to": 0.22}}, "net_spin_moment_μB_per_formula_unit": 1.0}, "list_of_orders": [{"order": "parallel spins", "energy_meV_per_magnetic_atom": 0}, {"order": "spins opposed in all of the O2–O3 pairs at 3.23 Å and none at 3.32 Å", "energy_meV_per_magnetic_atom": 1.9}, {"order": "spins opposed in all of the O2–O3 pairs at 3.23 Å and all at 3.32 Å", "energy_meV_per_magnetic_atom": 3.2}, {"order": "spins opposed in none of the O2–O3 pairs at 3.23 Å and all at 3.32 Å", "energy_meV_per_magnetic_atom": 3.5}]}, "structure": {"cell": {"a": 5.763, "b": 5.954, "c": 9.9, "beta": 124.64}, "sites": [["Na", "2a", 0, 0, 0], ["Sr", "4e", 0.2319, 0.0507, 0.7462], ["Te", "2d", 0.5, 0, 0.5], ["O", "4e", 0.1955, 0.1841, 0.4627], ["O", "4e", 0.2708, 0.7368, 0.4519], ["O", "4e", 0.3573, 0.0289, 0.2727]], "relaxed_in": "r²SCAN", "starting_structure": "a calculated one from the Alexandria database"}, "ground_state": {"method": "r²SCAN", "program": "dft", "energy_above_hull_meV_per_atom": 55}, "notes_on_the_results": {"notes": ["By their coarse meshes of k-points, the list's energies can be several meV off.", "The polarisation is averaged over about 0.1 eV, and is negative since it favours the minority spin.", "The magnetic order is undecided, since the lowest states are too close to rank with confidence. One of them has opposed spins and no net moment, and the values are for another.", "This is the lowest state found from 53 collinear starts. The list's distances and energies, per magnetic atom, are from rougher runs with fewer k-points, on the structure relaxed from parallel spins. With the full k-points, and relaxed only where that promised a gain, the best other state lies 1.9 meV per magnetic atom higher. The list leaves out the state without moments, which lies at +34. The atoms that count as magnetic here are 2/3 of the O.", "It is a half-metal, with its gap in the majority spin."]}}